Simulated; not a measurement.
{"formula": "C12H16N6O2", "space_group": "C2/c", "property": "electric field gradients and quadrupole couplings", "method": {"name": "r²SCAN+rVV10", "program": "dft", "known_error": "In our tests on 74 crystals, 83 quadrupole couplings of various elements lay typically 10% from the measured ones, and within 25% four times in five, though small ones can be far off."}, "notes": ["The gradients are for atoms at rest. Vzz is the tensor's principal value of largest size. A coupling is the size of eQVzz/h, for the isotope's tabulated quadrupole moment Q (Stone, IAEA, INDC(NDS)-0833, 2021). A site's number counts its element's sites in the structure's order.", "Our tests had no ²H, and no ¹⁴N in a molecule. Where water or a CH₃, NH₃ or NH₄ group turns, a measured coupling is an average, and can be far smaller.", "The remaining notes are on the crystal's structure and ground state.", "In a crystal of molecules, the gap in r²SCAN+rVV10 was typically 35 to 45% narrower than by G₀W₀ in our tests."], "structure": {"cell": {"a": 9.704, "b": 14.099, "c": 10.048, "beta": 109.36}, "sites": [["C", "8f", 0.0391, 0.1099, 0.0779], ["C", "8f", 0.0587, 0.0833, 0.2192], ["C", "8f", 0.1168, 0.1706, 0.6434], ["C", "8f", 0.2022, 0.0608, 0.2963], ["C", "8f", 0.2197, 0.4117, 0.89], ["C", "8f", 0.2224, 0.3085, 0.2926], ["H", "8f", 0.0052, 0.4258, 0.8784], ["H", "8f", 0.0495, 0.234, 0.6358], ["H", "8f", 0.0811, 0.1167, 0.7026], ["H", "8f", 0.13, 0.3907, 0.0436], ["H", "8f", 0.1584, 0.3737, 0.2808], ["H", "8f", 0.1864, 0.2588, 0.3576], ["H", "8f", 0.2016, 0.2759, 0.1892], ["H", "8f", 0.2299, 0.0402, 0.4057], ["O", "8f", 0.095, 0.1356, 0.5027], ["N", "8f", 0.1096, 0.4114, 0.9432], ["N", "8f", 0.146, 0.1123, 0.0237], ["N", "8f", 0.1868, 0.4372, 0.754]], "relaxed_in": "r²SCAN+rVV10", "starting_structure": "a measured one from the Crystallography Open Database"}, "values": {"sites": {"C1": {"Vzz_1e21_V_per_m2": -2.96, "asymmetry": 0.46}, "C2": {"Vzz_1e21_V_per_m2": -0.95, "asymmetry": 0.14}, "C3": {"Vzz_1e21_V_per_m2": 4.96, "asymmetry": 0.12}, "C4": {"Vzz_1e21_V_per_m2": 3.6, "asymmetry": 0.56}, "C5": {"Vzz_1e21_V_per_m2": 2.36, "asymmetry": 0.13}, "C6": {"Vzz_1e21_V_per_m2": 0.63, "asymmetry": 0.59}, "H1": {"Vzz_1e21_V_per_m2": 2.81, "asymmetry": 0.22, "isotope": "2H", "quadrupole_coupling_size_MHz": 0.194, "highest_NQR_line_MHz": 0.156}, "H2": {"Vzz_1e21_V_per_m2": 2.66, "asymmetry": 0.08, "isotope": "2H", "quadrupole_coupling_size_MHz": 0.183, "highest_NQR_line_MHz": 0.141}, "H3": {"Vzz_1e21_V_per_m2": 2.7, "asymmetry": 0.06, "isotope": "2H", "quadrupole_coupling_size_MHz": 0.187, "highest_NQR_line_MHz": 0.143}, "H4": {"Vzz_1e21_V_per_m2": 3.85, "asymmetry": 0.16, "isotope": "2H", "quadrupole_coupling_size_MHz": 0.266, "highest_NQR_line_MHz": 0.21}, "H5": {"Vzz_1e21_V_per_m2": 2.74, "asymmetry": 0.01, "isotope": "2H", "quadrupole_coupling_size_MHz": 0.189, "highest_NQR_line_MHz": 0.143}, "H6": {"Vzz_1e21_V_per_m2": 2.76, "asymmetry": 0.03, "isotope": "2H", "quadrupole_coupling_size_MHz": 0.191, "highest_NQR_line_MHz": 0.145}, "H7": {"Vzz_1e21_V_per_m2": 2.78, "asymmetry": 0.02, "isotope": "2H", "quadrupole_coupling_size_MHz": 0.192, "highest_NQR_line_MHz": 0.145}, "H8": {"Vzz_1e21_V_per_m2": 2.83, "asymmetry": 0.06, "isotope": "2H", "quadrupole_coupling_size_MHz": 0.195, "highest_NQR_line_MHz": 0.15}, "O": {"Vzz_1e21_V_per_m2": 16.4, "asymmetry": 0.44, "isotope": "17O", "quadrupole_coupling_size_MHz": 10.2, "highest_NQR_line_MHz": 2.95}, "N1": {"Vzz_1e21_V_per_m2": -7.72, "asymmetry": 0.37, "Vzz_axis": "at 88° to the line to its nearest atom, an H", "isotope": "14N", "quadrupole_coupling_size_MHz": 3.82, "highest_NQR_line_MHz": 3.21}, "N2": {"Vzz_1e21_V_per_m2": -7.33, "asymmetry": 0.41, "Vzz_axis": "at 57° to its shortest bond (to C)", "isotope": "14N", "quadrupole_coupling_size_MHz": 3.62, "highest_NQR_line_MHz": 3.09}, "N3": {"Vzz_1e21_V_per_m2": -6.92, "asymmetry": 0.34, "Vzz_axis": "at 56° to its shortest bond (to C)", "isotope": "14N", "quadrupole_coupling_size_MHz": 3.42, "highest_NQR_line_MHz": 2.86}}}, "ground_state": {"method": "r²SCAN+rVV10", "program": "dft", "energy_above_hull_meV_per_atom": 168, "magnetic_order": "none"}, "notes_on_the_results": {"notes": ["By Löwdin's projections, N1's p orbital along the axis of Vzz holds 1.68 electrons, and the two across it 1.28 each on average; N2's p orbital along the axis of Vzz holds 1.59 electrons, and the two across it 1.21 each on average; N3's p orbital along the axis of Vzz holds 1.57 electrons, and the two across it 1.21 each on average. These counts move charge from anions to cations, so they compare only between sites with like neighbours, and to about 0.03 electron. In our tests such counts followed large changes of a gradient, but not always those of about 10%.", "The remaining notes are on the crystal's structure and ground state.", "Its volume ends 5% smaller than in the measured structure from which it began. The calculation leaves out thermal and zero-point expansion."]}, "run_times": {"this_property": ["r²SCAN+rVV10 single point with electric field gradients (72 atoms, 64 k-points): 29 s on 16 vCPUs (Intel Xeon).", "r²SCAN+rVV10 single point (72 atoms, 64 k-points): 62 s on 16 vCPUs (Intel Xeon).", "Together these used 24 vCPU-minutes."]}}